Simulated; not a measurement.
{"formula": "Sr6Sn2NS", "space_group": "Fm-3m", "property": "electric field gradients and quadrupole couplings", "method": {"name": "r²SCAN+rVV10", "program": "dft", "known_error": "In our tests on 74 crystals, 83 quadrupole couplings of various elements lay typically 10% from the measured ones, and within 25% four times in five, though small ones can be far off."}, "notes": ["The gradients are for atoms at rest. Vzz is the tensor's principal value of largest size. A coupling is the size of eQVzz/h, for the isotope's tabulated quadrupole moment Q (Stone, IAEA, INDC(NDS)-0833, 2021).", "Spin–orbit coupling is left out, which can move the gradients at and beside Sn. In our tests it moved some heavy elements' by next to nothing, and Bi's in Bi₂Se₃ by over half."], "structure": {"cell": {"a": 10.804}, "sites": [["Sr", "24e", 0.2359, 0, 0], ["Sn", "8c", 0.25, 0.25, 0.25], ["N", "4a", 0, 0, 0], ["S", "4b", 0.5, 0.5, 0.5]], "relaxed_in": "r²SCAN+rVV10", "starting_structure": "a calculated one from the Alexandria database"}, "values": {"sites": {"Sr": {"Vzz_1e21_V_per_m2": -14.5, "asymmetry": 0.0, "Vzz_axis": "along ⟨100⟩ (along its bonds to N and S)", "isotope": "87Sr", "quadrupole_coupling_size_MHz": 107, "highest_NQR_line_MHz": 17.9}, "Sn": {"Vzz_1e21_V_per_m2": 0.0}, "N": {"Vzz_1e21_V_per_m2": 0.0}, "S": {"Vzz_1e21_V_per_m2": 0.0}}}, "ground_state": {"method": "r²SCAN+rVV10", "program": "dft", "energy_above_hull_meV_per_atom": 45, "magnetic_order": "none"}, "notes_on_the_results": {"notes": ["Among the atoms of Sr, Vzz lies along 3 different directions."]}, "run_times": {"this_property": ["r²SCAN+rVV10 single point with electric field gradients, 2 runs (10 atoms): 8 s (9×9×9 k-mesh) and 10 s (11×11×11 k-mesh) on 16 vCPUs (AMD EPYC)."]}}